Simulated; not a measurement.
{"film": "amorphous In–Ga–Zn oxide (In:Ga:Zn = 1:3:2)", "defect": "one added H", "method": "Plane-wave PAW DFT in VASP 6.6.1, with the potentials In_d, Ga_d_GW, Zn, O and H, at 450 eV, in a periodic amorphous cell of about 72 metal atoms, made self-consistent at the one k-point (¼, ¼, ¼). Each run begins with a rough one in PBEsol, which in a charged cell gives a BRMIX warning, as it starts from neutral atoms. Every run is a single point at a structure that r²SCAN relaxed in our DFT code, in a cell that a learned potential had quenched. A defect's structure is a minimum from a search about one site. It needn't be the lowest there, nor its charge the stable one. The cell has one defect for about 100 O, and a uniform background cancels any charge. Its O are matched to the perfect film's by the least movement, which also names any vacant site, and a distance from the defect is from the nearest of that site and its H. The O K edge is the absorption of X-rays by one O's 1s electron, in the dipole approximation, as the mean of three polarisations. The cell is made self-consistent, without spin, with a whole 1s electron or half of one taken from that O and from the cell, in the meta-GGA r²SCAN or LAK. With that density held, the empty levels are found at four special k-points. A line's energy is its level, plus the cost in total energy of the whole hole in the same functional, plus one constant for each method, which puts crystalline ZnO's highest peak at 537.6 eV, the median of seven published spectra, which span 1.1 eV. Lines are Gaussians, 1 eV wide at half height, and there are no vibrations or excitations of a second electron. Everything is for 528 to 548 eV. The edge is where the cross-section first reaches 0.25 Mb, the mean energy is weighted by it, and a peak is a maximum that stands out by 3% of the highest. An initial-state shift is the depth of r²SCAN's 1s level with no hole, less the mean in the perfect cell. For that, the levels of the half of the atoms that lie furthest from the defect are aligned with the perfect cell's. The O is the hydroxyl's, or at a vacancy the one within 4 Å whose level the vacancy changes most, up or down. It's compared with the O at the same site of the perfect film. A film's spectrum would be the mean over all its O. The initial-state shifts aren't corrected for the charged defect's periodic images or background. In, Ga and Zn count as bonded to O within 2.65, 2.35 and 2.5 Å, and to H within 2.45, 2.2 and 2.25, and H to O within 1.3.", "film's_making": "The film is modelled by 8 cubic, periodic and stoichiometric cells of 168 atoms, with no surface and no hydrogen of their own. A learned potential cooled each from a melt, at 10 K/ps from 1,900 to 700 K, at no pressure. r²SCAN relaxed the cells to zero pressure, though a cube keeps a shear stress of about 1 GPa, and aged them: it put a vacancy (neutral, and +2) or a proton at each O, or a hydride beside each metal atom, relaxed, undid that and relaxed again, and kept any form that was over 0.04 eV lower with no O–O or metal–metal bond. A wider search can still find lower ones. A sputtered or ALD film isn't made so, and its structure may differ.", "known_errors": "At three sites in r²SCAN with a whole hole, a 3×3×3 mesh in place of the four k-points changed the cross-section by 1% on average, and moved the edge and peaks by at most 0.1 eV, though a faint peak can come or go. No larger cell was tried, and no second code has repeated a spectrum.", "lab_check": "Six measured peaks of crystalline β-Ga₂O₃, In₂O₃ and Mg(OH)₂ were compared with our nearest ones. On the scale that we had fixed beforehand, from the highest peaks of ZnO and MgO, r²SCAN's with a whole hole were 1.0 eV off on average, or 30% of the peaks' spacing, which misses our bar of 15%. That matched different peaks of MgO, so after seeing the spectra we set the scale here on ZnO alone. On it the miss is 0.5 eV (15%) with a whole hole in either functional, which is no fresh test. Half a hole does as well on the oxides, but gives no separate first peak in the hydroxide. The heights weren't checked, and we found no measured spectrum of a film like these or of a defect.", "series": "O K edges: added H atoms in amorphous In–Ga–Zn oxide (In:Ga:Zn = 1:3:2)", "cell": {"name": "cell 5, site 123", "atoms_with_no_defect": "In12 Ga36 Zn24 O96", "side_Å": 12.89, "film's_density_g/cm³": 5.48}, "charge": "+1", "hydrogen_is": "a hydroxyl", "atoms_within_4_Å_of_the_defect_or_described_below,_by_their_numbers_in_this_cell,_xyz_in_Å": "H 168: 0.00 0.00 0.00; O 145: -0.22 -0.91 0.30; O 136: 0.47 2.08 -0.06; Ga 35: 1.43 -1.94 0.80; O 143: 2.23 -1.23 -0.89; Zn 61: -0.96 -1.11 2.30; In 3: -1.54 -1.85 -1.37; O 128: -1.78 0.08 -2.24; O 107: -3.07 1.00 0.39; O 156: 2.62 -1.00 1.88; Ga 23: -0.26 3.12 1.30; Ga 31: 1.96 2.58 -1.00; O 123: -0.05 -1.78 -2.95; O 167: 0.18 -2.65 2.19; O 108: 3.24 1.40 0.41; Ga 45: 3.48 0.13 -0.85; O 122: -2.93 -2.17 0.16; O 97: 1.08 2.24 2.72; In 6: -2.92 1.69 -1.65; Ga 37: -3.60 -0.65 0.96; O 78: -0.10 -0.27 3.81; Ga 34: -0.83 -0.30 -3.78; In 2: 2.87 1.00 2.47; O 137: -2.81 -0.89 2.62", "O": "atom 145", "is": "a hydroxyl's O", "neighbours_(and_how_many_O_each_metal_has)": "Ga at 2.01 Å (5 O), Zn at 2.14 Å (4 O), In at 2.33 Å (6 O); H at 0.985 Å", "from_the_defect_Å": 0.98, "in_the_perfect_film": "Ga at 1.82 Å (4 O), Zn at 1.94 Å (4 O), In at 2.08 Å (5 O)", "moved_from_there_Å": 0.6, "initial-state_shift_in_r²SCAN_eV": 1.42, "of_which_the_change_from_the_perfect_film_eV": 1.41, "absorption_in_the_perfect_film": {"cross-section_in_Mb_at_every_0.5_eV_from_528_eV": {"r²SCAN, whole hole": "0.00 0.00 0.00 0.00 0.00 0.00 0.02 0.08 0.21 0.43 0.59 0.67 0.83 1.00 1.15 1.16 0.97 0.79 0.72 0.74 0.74 0.65 0.57 0.58 0.59 0.54 0.47 0.41 0.37 0.34 0.32 0.31 0.32 0.31 0.30 0.29 0.31 0.35 0.37 0.38 0.39", "r²SCAN, half a hole": "0.00 0.00 0.00 0.00 0.00 0.01 0.05 0.12 0.25 0.36 0.41 0.51 0.66 0.87 1.13 1.24 1.13 0.95 0.95 1.06 0.96 0.77 0.74 0.79 0.77 0.72 0.64 0.55 0.48 0.43 0.40 0.40 0.39 0.35 0.34 0.35 0.38 0.41 0.41 0.41 0.39", "LAK, whole hole": "0.00 0.00 0.00 0.00 0.00 0.00 0.03 0.08 0.23 0.45 0.59 0.69 0.89 1.06 1.19 1.14 0.92 0.74 0.66 0.67 0.67 0.60 0.54 0.56 0.56 0.51 0.45 0.40 0.36 0.34 0.32 0.30 0.32 0.31 0.29 0.29 0.31 0.34 0.36 0.36 0.38"}, "peaks_in_eV_(and_Mb)": {"r²SCAN, whole hole": "535.3 (1.18)", "r²SCAN, half a hole": "535.4 (1.24), 537.5 (1.06), 539.6 (0.79)", "LAK, whole hole": "535.1 (1.20)"}, "edge_eV": {"r²SCAN, whole hole": 532.1, "r²SCAN, half a hole": 532.01, "LAK, whole hole": 532.06}, "mean_energy_eV": {"r²SCAN, whole hole": 538.48, "r²SCAN, half a hole": 538.83, "LAK, whole hole": 538.4}}, "absorption_with_the_defect": {"cross-section_in_Mb_at_every_0.5_eV_from_528_eV": {"r²SCAN, whole hole": "0.00 0.00 0.00 0.00 0.00 0.00 0.00 0.00 0.00 0.01 0.04 0.13 0.36 0.66 0.86 1.14 1.37 1.34 1.36 1.43 1.23 0.87 0.73 0.72 0.68 0.58 0.47 0.41 0.38 0.42 0.42 0.37 0.35 0.37 0.37 0.33 0.29 0.29 0.31 0.36 0.42", "r²SCAN, half a hole": "0.00 0.00 0.00 0.00 0.00 0.00 0.00 0.00 0.00 0.02 0.08 0.19 0.35 0.45 0.59 0.91 1.13 0.97 0.81 0.95 1.27 1.33 1.23 1.22 1.18 0.98 0.77 0.58 0.54 0.57 0.51 0.45 0.46 0.50 0.45 0.38 0.34 0.34 0.38 0.43 0.46", "LAK, whole hole": "0.00 0.00 0.00 0.00 0.00 0.00 0.00 0.00 0.00 0.01 0.03 0.12 0.35 0.69 0.95 1.26 1.48 1.40 1.35 1.29 1.05 0.80 0.70 0.69 0.64 0.55 0.46 0.40 0.37 0.40 0.41 0.37 0.34 0.35 0.35 0.32 0.29 0.29 0.30 0.34 0.40"}, "peaks_in_eV_(and_Mb)": {"r²SCAN, whole hole": "536.1 (1.38), 537.4 (1.44), 542.8 (0.43)", "r²SCAN, half a hole": "536.0 (1.13), 538.3 (1.35), 544.5 (0.50)", "LAK, whole hole": "536.0 (1.48)"}, "edge_eV": {"r²SCAN, whole hole": 533.8, "r²SCAN, half a hole": 533.68, "LAK, whole hole": 533.83}, "mean_energy_eV": {"r²SCAN, whole hole": 539.14, "r²SCAN, half a hole": 539.78, "LAK, whole hole": 539.05}}, "change_from_the_perfect_film_eV": {"edge": {"r²SCAN, whole hole": 1.7, "r²SCAN, half a hole": 1.67, "LAK, whole hole": 1.77}, "mean energy": {"r²SCAN, whole hole": 0.66, "r²SCAN, half a hole": 0.95, "LAK, whole hole": 0.65}}, "run_times": ["r²SCAN ground state, with core levels and field gradients, in VASP, 2 runs (168 to 169 atoms): 504 to 600 s each on 16 vCPUs (Intel Xeon).", "r²SCAN single point with a core hole, and its absorption at that density, in VASP, 2 runs (168 to 169 atoms): 2,729 to 3,066 s each on 16 vCPUs (AMD EPYC, Intel Xeon).", "r²SCAN single point with half a core hole, and its absorption at that density, in VASP, 2 runs (168 to 169 atoms): 2,706 to 3,010 s each on 16 vCPUs (AMD EPYC).", "LAK single point with a core hole, and its absorption at that density, in VASP, 2 runs (168 to 169 atoms): 2,365 to 3,500 s each on 16 vCPUs (AMD EPYC).", "LAK ground state, with core levels and field gradients, in VASP, 2 runs (168 to 169 atoms): 1,014 to 1,329 s each on 16 vCPUs (AMD EPYC, Intel Xeon)."]}